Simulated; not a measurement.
{"formula": "HgCdTe2", "space_group": "Pmn2_1", "property": "Pockels effect", "method": {"name": "r²SCAN perturbation theory for χ⁽²⁾, the Raman tensors and the Born charges, and r²SCAN+rVV10 finite displacements for the vibrations at Γ, in a clamped cell at 0 K and at low optical frequency", "program": "The DFT code, with our own scripts for combining those by Veithen, Gonze and Ghosez's formula", "known_error": "The error of these figures isn't known, since our tests against measurement counted no such run."}, "notes": ["If spin–orbit coupling, which this response leaves out, makes the real gap narrower than r²SCAN's is without it, the electrons' response is probably larger, and if it closes or inverts the gap these values don't hold.", "The remaining notes are on the crystal's structure and ground state.", "The ground state's two gaps alone don't show whether spin–orbit coupling has inverted the bands.", "With spin–orbit coupling a gap in r²SCAN+rVV10 is usually too narrow, unless the bands are inverted, so it needn't be nearer the real one than the gap without."], "caution": "Some of these results are doubtful; see the notes after them.", "structure": {"cell": {"a": 4.604, "b": 7.965, "c": 7.568}, "sites": [["Hg", "2a", 0, 0.0829, 0], ["Cd", "2a", 0, 0.4177, 0.4997], ["Te", "2a", 0, 0.0841, 0.3739], ["Te", "2a", 0, 0.4173, 0.8729]], "relaxed_in": "r²SCAN+rVV10", "starting_structure": "a calculated one from the Alexandria database"}, "values": {"largest_r_pm_per_V": null, "largest_n3r_pm_per_V": null, "largest_n3r_over_the_permittivity_along_the_field_pm_per_V": null}, "ground_state": {"method": "r²SCAN+rVV10", "program": "dft", "energy_above_hull_meV_per_atom": 9, "magnetic_order": "none"}, "notes_on_the_results": {"notes": ["This run failed a check, so its figures are only in these notes, as calculated, and aren't given as values. In r²SCAN+rVV10 the least direct gap is only 0.31 eV, under our limit of 0.7 eV, below which a response of third order depends strongly on the gap, and may not be converged.", "The electrons' response keeps r²SCAN's own gap, which is about 0.3 eV on its k-mesh, though a mesh can miss the band edges. The cell is clamped, as above its acoustic resonances, so the part that a piezoelectric strain adds is left out.", "r in pm/V, with its electrons' and its ions' parts in brackets, and x, y and z along a, b and c: r₃₃ = −16.9 (−13.5, −3.43), r₄₂ = +3.53 (+3.07, +0.46), r₅₁ = +3.44 (+2.87, +0.57), r₂₃ = +3.20 (+3.08, +0.12), r₁₃ = +2.73 (+2.77, −0.03), and symmetry gives the rest.", "The largest coefficient for any polarisation of the light and direction of the field is 16.9 pm/V, for light polarised along c and a field along c. The clamped permittivity along that field is 15.3.", "Of that coefficient, taken as positive, the electrons give +13.5 pm/V and the ions +3.43. The ions' largest parts come from the vibrations at 35 cm⁻¹ (+1.79 pm/V, with its kinetic energy 35% on Hg, 33% on Te and 32% on Cd) and 117 cm⁻¹ (+1.02 pm/V, with 67% on Te and 27% on Hg).", "The electrons' refractive index n at low frequency is 3.218 for light polarised along a, 3.153 along b and 3.160 along c. A field E changes the refractive index n by −n³rE/2.", "The product n³r reaches 534 pm/V, for about the same light and field as r.", "The ratio of n³r to the clamped permittivity along the field reaches 34.9 pm/V, for about the same light and field as r.", "The remaining notes are on the crystal's structure and ground state.", "In r²SCAN+rVV10, a gap as narrow as this crystal's is often half the real one, or less."]}, "run_times": {"this_property": ["r²SCAN DFPT Raman tensors and χ⁽²⁾ with their ground state (8 atoms, 45 k-points, 396-point k-mesh for the density and further k-points of its own for the field's response): 28 min on 16 vCPUs (AMD EPYC).", "r²SCAN+rVV10 finite-difference Γ-point phonons with their ground state (8 atoms, 144 k-points): 94 s on 16 vCPUs (AMD EPYC).", "r²SCAN DFPT permittivity and Born charges with their ground state (8 atoms, 144 k-points, further k-points of its own for the field's response): 83 s on 16 vCPUs (AMD EPYC).", "Together these used 8.3 vCPU-hours."]}}